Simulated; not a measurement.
{"formula": "MnTi4Te8", "space_group": "R-3m", "property": "band gap", "method": {"name": "HSE06, without phonons or spin–orbit coupling", "program": "dft", "known_error": "In our tests HSE06 left no gap in two magnets that are measured to have one of about 1 eV or more."}, "notes": ["The calculation keeps the crystal's symmetry, so it could miss a gap that needs orbitals or charges to order, or atoms to pair.", "The remaining notes are on the crystal's structure and ground state.", "r²SCAN+rVV10 can give a metal moments that are too large, or that the real one lacks, and can choose the wrong order."], "caution": "Some of these results are doubtful; see the notes after them.", "values": {"band_gap_eV": 0.0}, "structure": {"cell": {"a": 7.657, "c": 20.742}, "sites": [["Mn", "3a", 0, 0, 0], ["Ti", "3b", 0, 0, 0.5], ["Ti", "9d", 0.5, 0, 0.5], ["Te", "6c", 0, 0, 0.2479], ["Te", "18h", 0.1659, 0.8341, 0.5821]], "relaxed_in": "r²SCAN+rVV10", "starting_structure": "a calculated one from the Alexandria database"}, "ground_state": {"method": "r²SCAN+rVV10", "program": "dft", "energy_above_hull_meV_per_atom": 44, "band_gap_eV": 0.0, "band_gap_with_spin_orbit_eV": 0.0, "magnetic_order": "ferromagnetic"}, "notes_on_the_results": {"notes": ["Neither spin has a gap at the Fermi level in HSE06.", "HSE06's state is the lower of two that were found with the d or f orbitals filled differently, by 6 meV per atom.", "The remaining notes are on the crystal's structure and ground state.", "Another structure of this formula, one built by analogy with a form of FeTi₄S₈, in space group C2/m, lies 41 meV per atom below the crystal."]}, "run_times": {"this_property": ["HSE06 single point with band energies (13 atoms, 50 k-points, bands at 10 k-points, spin-polarised): 3.4 min on 16 vCPUs (Intel Xeon).", "HSE06 single point with band energies (13 atoms, 50 k-points, bands at 10 k-points, spin-polarised): 3.1 min on 32 vCPUs (Intel Xeon).", "PBEsol+U single point, 5 runs (13 atoms, 2×2×2 k-mesh, spin-polarised): 14 to 64 s each on 4 vCPUs (Intel Xeon), summing to 2.0 min.", "PBEsol+U search for the lowest filling of the orbitals (13 atoms, 2×2×2 k-mesh, spin-polarised, light settings): 12 min on 4 vCPUs (Intel Xeon).", "PBEsol+U single point, 5 runs (13 atoms, 2×2×2 k-mesh, spin-polarised): 48 s to 7.4 min each on 4 vCPUs (Intel Xeon), summing to 17 min.", "Together these used 4.7 vCPU-hours."]}}